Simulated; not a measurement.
{"formula": "Nb2CTeSe", "space_group": "P3m1", "property": "one free layer's structure and bands, and the energy to peel it off the crystal", "method": {"name": "r²SCAN+rVV10", "program": "dft", "known_error": "In our tests its exfoliation energies lay within the wide scatter of measurements for three crystals and 35% under the one measurement for a fourth, and of gapless layers only graphene has been compared, whose work function it put 0.3 eV too low."}, "notes": ["The layer is polar, so its work functions are for its lower face and then its upper one, by the heights in its structure.", "The layer's values leave out spin–orbit coupling.", "The shortest contact between the crystal's layers is Te–Se.", "The layer was relaxed with about 14 Å of vacuum between its images, keeping its symmetry, and wasn't tested for distortions or unstable vibrations. Its cell is converged to about 0.3% by its stress, with any steps made between relaxations in fixed cells.", "The space group and the ground state are the bulk crystal's, as are the sizes of the errors in the later notes, though their warnings about the method hold for the layer too."], "caution": "Some of these results are doubtful; see the notes after them.", "values": {"exfoliation_energy_meV_per_Å2": 28.2, "exfoliation_energy_meV_per_atom": 55, "layer_band_gap_eV": 0.0, "layer_states_at_fermi_level_per_eV_per_atom": 0.18, "layer_band_overlap_eV": 0.26, "layer_work_function_eV": [5.34, 4.42], "layer_step_in_vacuum_level_eV": 0.92, "layer_magnetic_order": "none", "layer_thickness_between_outermost_nuclei_Å": 6.1, "layer_strain_when_freed_percent": 0.0, "layer_spacing_in_the_crystal_Å": 9.43, "shortest_contact_between_layers_Å": 3.85}, "structure": {"free_layer": {"layer_group_in_its_standard_setting": "p3m1", "cell": {"a": 3.366, "b": 3.366, "gamma": 120.0}, "columns": ["element", "x", "y", "height_Å"], "atoms": [["Nb", 0.3333, 0.6667, -1.296], ["Nb", 0.0, 0.0, 0.982], ["C", 0.6667, 0.3333, -0.125], ["Te", 0.3333, 0.6667, 3.05], ["Se", 0.0, 0.0, -3.05]], "relaxed_in": "r²SCAN+rVV10"}, "bulk_crystal": {"cell": {"a": 3.366, "c": 9.425}, "sites": [["Nb", "1a", 0, 0, 0], ["Nb", "1b", "1/3", "2/3", 0.2412], ["C", "1c", "2/3", "1/3", 0.1241], ["Te", "1a", 0, 0, 0.4612], ["Se", "1b", "1/3", "2/3", 0.8139]], "relaxed_in": "r²SCAN+rVV10", "starting_structure": "a calculated one from the Open Quantum Materials Database"}}, "ground_state": {"method": "r²SCAN+rVV10", "program": "dft", "energy_above_hull_meV_per_atom": 0, "magnetic_order": "none"}, "notes_on_the_results": {"notes": ["The layer's bands overlap only slightly, and the method makes gaps too narrow, so the real layer may have one."]}, "run_times": {"this_property": ["r²SCAN+rVV10 single point, 8 runs (5 atoms): from 13 s (289 k-points, cell with vacuum) to 48 s (2,023 k-points) on 4 vCPUs (AMD EPYC), summing to 3.8 min.", "r²SCAN+rVV10 single point (5 atoms, 2,023 k-points): 25 s on 16 vCPUs (AMD EPYC).", "r²SCAN+rVV10 relaxation in a fixed cell, 2 runs (5 atoms, 289 k-points, cell with vacuum): 8 s (5 steps) and 10 s (4 steps) on 16 vCPUs (AMD EPYC).", "r²SCAN+rVV10 single point with band energies, 2 runs (5 atoms, 289 k-points, cell with vacuum): 13 s (bands at 161 k-points) and 14 s (bands at 444 k-points) on 16 vCPUs (AMD EPYC).", "r²SCAN+rVV10 single point with band energies, 2 runs (5 atoms, 289 k-points, cell with vacuum): 23 s (bands at 85 k-points) and 23 s (bands at 74 k-points) on 4 vCPUs (AMD EPYC).", "Together these used 37 vCPU-minutes."]}}